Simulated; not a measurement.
{"formula": "CuAlS2", "space_group": "I-42d", "property": "point defect", "of": {"defect": "Cu vacancy"}, "method": {"name": "r²SCAN supercell at one k-point, searched from several starting structures in PBEsol, corrected for its size, and set against HSE06's band edges", "program": "VASP 6.6.1, with our DFT code for the band edges and the permittivity, and pydefect 0.10.1 for the correction", "known_error": "This sort of defect wasn't checked systematically, but donors' levels deeper than 0.1 eV were 0.4 eV from measured ones on average, and anion vacancies' 0.6 eV; formation energies were 0.5 eV off for Schottky and Frenkel pairs, nearly all in halides, and a like calculation of neutral oxygen vacancies was 0.8 eV off."}, "notes": ["Charges from +1 to −1 were calculated, in a supercell of 48 atoms whose images lie 9.9 Å apart. There, at one mean-value k-point, away from Γ, VASP relaxed six defect structures with PBEsol, and then, with r²SCAN, the best at each charge that the defect held. A relaxation stops, often at its first step in the second functional, once it is predicted to gain under 4 meV more in the first or 8 meV in the second, and that gain is counted. One that runs out of steps may have up to 50 meV left. The size correction (after Kumagai and Oba) uses a static permittivity of 7.8 to 8.1 by axis.", "The remaining notes are on the crystal's structure and ground state.", "r²SCAN puts Cu's and Ag's filled d levels too high, so such a compound's gap is typically 0.6 to 1.1 eV too narrow, and can close."], "caution": "Some of these results are doubtful; see the notes after them.", "structure": {"cell": {"a": 5.294, "c": 10.478}, "sites": [["Cu", "4a", 0, 0, 0], ["Al", "4b", 0, 0, 0.5], ["S", "8d", 0.2568, 0.25, 0.125]], "relaxed_in": "r²SCAN", "starting_structure": "a measured one from the Crystallography Open Database"}, "values": {"host_band_gap_eV": 3.16, "stable_charges": [0, -1], "transition_levels": [{"charges": "0/-1", "above_valence_band_eV": 0.21, "below_conduction_band_eV": 2.95, "kind": "shallow acceptor"}], "formation_energy_with_fermi_level_at_valence_band_top_eV": {"0": 0.73, "-1": 0.94}, "formation_energy_with_fermi_level_in_mid_gap_eV": -0.64, "growth_for_these_energies": {"favours_the_defect": "most", "chemical_potentials_from_elements_at_0_K_eV": {"Cu": -0.73}, "in_equilibrium_with": ["elemental S", "solid CuAl₅S₈ from the Materials Project"]}, "opposite_growth": {"chemical_potentials_from_elements_at_0_K_eV": {"Cu": 0.0}, "in_equilibrium_with": ["elemental Cu"], "adds_to_formation_energy_eV": 0.73}}, "ground_state": {"method": "r²SCAN", "program": "our DFT code", "energy_above_hull_meV_per_atom": 0, "magnetic_order": "none"}, "notes_on_the_results": {"notes": ["Aligned by the mean electrostatic potential, HSE06's valence-band top lies 0.82 eV below r²SCAN's, and its conduction-band bottom 0.04 eV above r²SCAN's, whose gap is 2.29 eV with the supercell's settings. Unless it is said below, a deep level stays put while those edges move, so its depth changes by that edge's shift.", "The level (0/−1) is shallow: no deeper state of its hole was found by a search that began in PBEsol, and a hydrogen-like model with a calculated band mass of 0.98 free-electron masses binds it by roughly 0.21 eV.", "At a charge of −1, its 4 nearest S (at first 2.31 Å away) move about 0.05 Å inwards.", "With the Fermi level less than 2.21 eV below the conduction-band bottom its energy is below zero, so it would form until it had pushed the Fermi level back.", "HSE06 often makes so wide a gap too narrow, by a few tenths of an eV or, in the widest, by over 2 eV, so levels may lie further from one edge or both than is given, and one just inside the true gap may be missed. The edges' error also passes into the formation energies of charged states, and of those with a shallow or localised carrier."]}, "run_times": {"this_property": ["Our DFT code, r²SCAN single point (8 atoms, 75 k-points): 2 s on 4 vCPUs (AMD EPYC).", "Our DFT code, HSE06 single point with band energies (8 atoms, 75 k-points, bands at 2 k-points): 17 s on 16 vCPUs (AMD EPYC).", "Our DFT code, r²SCAN single point with band energies (8 atoms, 147 k-points, bands at 4 k-points): 3 s on 4 vCPUs (AMD EPYC).", "Our DFT code, r²SCAN DFPT Γ-point phonons, permittivity and Born charges with their ground state (8 atoms, 5×5×5 k-mesh, 6×6×6 k-mesh for the field's response in a reduced basis): 66 s on 16 vCPUs (AMD EPYC).", "pydefect, finite-size charge corrections, 6 runs: 2 s each on 4 vCPUs (Intel Xeon), summing to 12 s.", "Its runs, timed or not, include those on the perfect crystal, and any on an element, but not those behind its hull of competing phases."]}}